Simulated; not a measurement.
{"formula": "TaNb2Mo3", "space_group": "P4/mmm", "property": "electric field gradients and quadrupole couplings", "method": {"name": "r²SCAN", "program": "dft", "known_error": "In our tests on 74 crystals, 83 quadrupole couplings of various elements lay typically 10% from the measured ones, and within 25% four times in five, though small ones can be far off."}, "notes": ["Spin–orbit coupling is left out, which can move the gradients at and beside Ta. In our tests it moved some heavy elements' by next to nothing, and Bi's in Bi₂Se₃ by over half."], "caution": "Some of these results are doubtful; see the notes after them.", "values": {"sites": null}, "structure": {"cell": {"a": 3.217, "c": 9.659}, "sites": [["Ta", "1a", 0, 0, 0], ["Nb", "2g", 0, 0, 0.3331], ["Mo", "1d", 0.5, 0.5, 0.5], ["Mo", "2h", 0.5, 0.5, 0.1669]], "relaxed_in": "r²SCAN", "starting_structure": "a calculated one from the Open Quantum Materials Database"}, "ground_state": {"method": "r²SCAN", "program": "dft", "energy_above_hull_meV_per_atom": 2, "magnetic_order": "none"}, "notes_on_the_results": {"notes": ["The gradients are for atoms at rest. Vzz is the tensor's principal value of largest size, in 10²¹ V/m², and η its asymmetry. C_Q is the size of eQVzz/h, for ⁹³Nb, which has spin 9/2 and Q = −320 mb (Stone, IAEA, INDC(NDS)-0833, 2021). A site's number counts its element's sites in the structure's order. None is given as a value, since a gradient at Nb didn't settle.", "The gradient at Nb didn't settle, since its Vzz of about −0.18 changes by 0.19 on a coarser mesh of k-points.", "Vzz at other sites: Ta +0.49, Mo1 −0.15, Mo2 +0.17. Vzz at Ta and Mo is unsure, since it changes much with the k-points.", "At another element's site that isn't called unsure, a coarser mesh of k-points may change the gradient by up to a quarter, or by 0.04 × 10²¹ V/m² where it is small."]}, "run_times": {"this_property": ["r²SCAN single point with electric field gradients (6 atoms, 3,888 k-points): 9 s on 16 vCPUs (AMD EPYC).", "r²SCAN single point with electric field gradients (6 atoms, 1,960 k-points): 17 s on 4 vCPUs (AMD EPYC).", "Together these used 3.5 vCPU-minutes."]}}